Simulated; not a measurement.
{"formula": "C8H5Cl2NO", "space_group": "P2_1/c", "property": "Bader charges", "method": {"name": "r²SCAN+rVV10, with Bader's analysis of the density", "program": "our DFT code", "known_error": "In our tests on over 100 crystals, our DFT code's and VASP's mean charges of an element differed by 0.01 e in the median, and by about 0.3 e at most, in perchlorates, where our DFT code's match a calculation with all the electrons."}, "notes": ["Sites are numbered by element in the order of the structure's list, and are given only where an element's atoms differ by 0.05 e or more.", "A Bader charge is not an oxidation state: in a salt it's usually smaller, and in an alloy it also counts how the atoms share the space.", "Our own script averages the atoms' charges, and gives any maximum of the density on a bond between two like atoms of a non-metal or metalloid to those atoms.", "The remaining notes are on the crystal's structure and ground state.", "In a crystal of molecules, the gap in r²SCAN+rVV10 was typically 35 to 45% narrower than by G₀W₀ in our tests."], "values": {"mean_charges_e": {"C": 0.27, "H": 0.17, "O": -1.23, "N": -1.35, "Cl": -0.2}, "charges_of_unlike_sites_e": {"C1": 1.61, "C2": 0.35, "C3": 0.23, "C4": 0.01, "C5": 0.01, "C6": -0.03, "C7": 0.0, "C8": -0.03, "H1": 0.54, "H2": 0.09, "H3": 0.07, "H4": 0.07, "H5": 0.07, "Cl1": -0.18, "Cl2": -0.23}, "mean_basin_volumes_Å3": {"C": 9.6, "H": 5.9, "O": 17.8, "N": 14.7, "Cl": 29.7}}, "structure": {"cell": {"a": 11.196, "b": 5.938, "c": 14.665, "beta": 124.89}, "sites": [["C", "4e", 0.1255, 0.1856, 0.4758], ["C", "4e", 0.2068, 0.0508, 0.1127], ["C", "4e", 0.2217, 0.1423, 0.9647], ["C", "4e", 0.2307, 0.5685, 0.7029], ["C", "4e", 0.269, -0.0175, 0.0574], ["C", "4e", 0.318, 0.7606, 0.7352], ["C", "4e", 0.3555, 0.7066, 0.5901], ["C", "4e", 0.3799, 0.6702, 0.1802], ["H", "4e", 0.0624, 0.17, 0.5838], ["H", "4e", 0.1834, -0.0165, 0.2464], ["H", "4e", 0.3379, 0.6419, 0.305], ["H", "4e", 0.4021, 0.758, 0.546], ["H", "4e", 0.447, 0.5202, 0.2073], ["O", "4e", 0.065, 0.0235, 0.4155], ["N", "4e", 0.1226, 0.2551, 0.5622], ["Cl", "4e", 0.1127, 0.0163, 0.8308], ["Cl", "4e", 0.371, 0.213, 0.4773]], "relaxed_in": "r²SCAN+rVV10", "starting_structure": "a measured one from the Crystallography Open Database"}, "ground_state": {"method": "r²SCAN+rVV10", "program": "our DFT code", "energy_above_hull_meV_per_atom": 276, "magnetic_order": "none"}, "notes_on_the_results": {"notes": ["The remaining notes are on the crystal's structure and ground state.", "Its volume ends 6% smaller than in the measured structure from which it began. The calculation leaves out thermal and zero-point expansion."]}, "run_times": {"this_property": ["Our DFT code, r²SCAN+rVV10 single point with Bader charges (68 atoms, 48 k-points): 52 s on 16 vCPUs (Intel Xeon)."]}}